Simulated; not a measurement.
{"formula": "C2H3AgN6O2", "space_group": "P2_1/c", "property": "spin–orbit splittings at the band edges", "method": {"name": "r²SCAN with spin–orbit coupling", "program": "dft", "known_error": "In our tests on 11 semiconductors with no atom heavier than tellurium, r²SCAN's split-off energies were typically 5% under the measured ones (in Carrier and Wei, arXiv:cond-mat/0403409), while its gaps are usually too narrow, and its spin splittings have had only one test against measurement (Sakano et al., arXiv:1205.3005)."}, "notes": ["The bands, and so the gap, were made self-consistent with spin–orbit coupling, with no atom moved.", "The crystal has an inversion, which with time reversal keeps every level twofold, so no band's spins are split.", "Coordinates of k are in the reciprocal axes of the conventional cell.", "The remaining notes are on the crystal's structure and ground state.", "r²SCAN+rVV10 puts Cu's and Ag's filled d levels too high, so such a compound's gap is typically 0.6 to 1.1 eV too narrow, and can close."], "values": {"r²SCAN_gap_without_the_coupling_eV": 2.54, "r²SCAN_gap_with_the_coupling_eV": 2.51, "valence_top_at": "near k = (0.5, 0.25, 0)", "conduction_bottom_at": "Γ", "valence_spin_splitting_meV": 0, "valence_spin_splitting_coefficient_α_eV_Å": 0, "conduction_spin_splitting_meV": 0, "conduction_spin_splitting_coefficient_α_eV_Å": 0}, "structure": {"cell": {"a": 10.647, "b": 8.397, "c": 6.208, "beta": 102.26}, "sites": [["Ag", "4e", 0.0357, 0.0558, 0.2248], ["C", "4e", 0.2555, 0.5065, 0.237], ["C", "4e", 0.483, 0.088, 0.7548], ["O", "4e", 0.0952, 0.737, 0.0712], ["O", "4e", 0.2358, 0.5891, 0.7356], ["N", "4e", 0.1437, 0.0701, 0.7264], ["N", "4e", 0.1731, 0.2271, 0.7401], ["N", "4e", 0.2045, 0.7304, 0.686], ["N", "4e", 0.2942, 0.2502, 0.7546], ["N", "4e", 0.2921, 0.6607, 0.2575], ["N", "4e", 0.3476, 0.1064, 0.7533], ["H", "4e", 0.4592, 0.65, 0.6044], ["H", "4e", 0.5058, 0.5382, 0.2641], ["H", "4e", 0.5035, 0.1373, 0.604]], "relaxed_in": "r²SCAN+rVV10", "starting_structure": "a measured one from the Crystallography Open Database"}, "ground_state": {"method": "r²SCAN+rVV10", "program": "dft", "energy_above_hull_meV_per_atom": 533, "magnetic_order": "none"}, "notes_on_the_results": {"notes": ["Without the coupling, neither edge is a threefold level that lies clear of the other bands, so no split-off energy is given."]}, "run_times": {"this_property": ["r²SCAN single point, 2 runs (56 atoms): 8 s (24 k-points) and 20 s (72 k-points) on 16 vCPUs (AMD EPYC).", "r²SCAN single point with band energies, 2 runs (56 atoms, 24 k-points): 17 s (bands at 22 k-points) and 18 s (bands at 54 k-points) on 16 vCPUs (AMD EPYC).", "r²SCAN+SOC single point with band energies (56 atoms, 24 k-points, with a search for the band edges over many further k-points): 33 s on 16 vCPUs (AMD EPYC).", "Together these used 26 vCPU-minutes."]}}